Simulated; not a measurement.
{"formula": "BaB2H6", "space_group": "R3m", "property": "relaxed structure and formation energy", "method": {"name": "r²SCAN+rVV10", "program": "dft", "known_error": "On layered crystals in our tests, it missed measured formation enthalpies by 0.08 eV per atom and volumes by 1.9% on average. Its competing phases and elements may have used any of our builds. Put on one zero, their energies agreed within 0.13 meV per atom in nine of ten, but about one magnetic run in fifty ended in another state."}, "notes": ["A learned potential took the relaxation's first steps, and DFT finished it. No distortion of lower symmetry was looked for, except any that an order of spins or orbitals brings, so the crystal may be unstable against one.", "The hull is built from a list of measured and predicted phases of these elements, in the same method. Most of those were relaxed by a learned potential and then loosely by DFT, which in a few left the potential's cell as it was.", "The formation energy leaves out zero-point energy, which matters with so much hydrogen.", "A label such as B1 counts that element's sites, in the structure's order.", "The formation energy is relative to bcc Ba, α-rhombohedral B and H₂ molecules.", "Our list of phases has no other structure of this formula, so none was compared.", "The gap in r²SCAN+rVV10 is typically 20 to 30% too narrow, by our tests."], "structure": {"cell": {"a": 4.87, "c": 14.55}, "sites": [["Ba", "3a", 0, 0, 0], ["B", "3a", 0, 0, 0.2649], ["B", "3a", 0, 0, 0.3888], ["H", "9b", 0.1348, 0.8652, 0.2323], ["H", "9b", 0.1343, 0.8657, 0.4227]], "relaxed_in": "r²SCAN+rVV10", "before_relaxation": {"source": "a calculated one from the Alexandria database", "space_group": "R3m", "cell": {"a": 4.899, "c": 15.179}, "sites": [["Ba", "3a", 0, 0, 0], ["B", "3a", 0, 0, 0.2695], ["B", "3a", 0, 0, 0.3888], ["H", "9b", 0.1342, 0.8658, 0.2373], ["H", "9b", 0.1338, 0.8662, 0.4217]]}}, "values": {"formation_energy_eV_per_atom": -0.453, "energy_above_hull_meV_per_atom": 40, "cohesive_energy_eV_per_atom": 3.66, "band_gap_eV": 4.02, "gap_is_direct": false, "least_direct_gap_eV": 4.31, "density_g_per_cm3": 2.75, "volume_Å3_per_atom": 11.07, "magnetic_order": "none", "dimensions_of_bonding": 2, "is_polar": true, "nearest_neighbours_Å": {"B–H": 1.23, "Ba–H": 2.77}, "neighbours": {"Ba": "12 H (6 at 2.77 and 6 at 2.86 Å)", "B1": "3 H at 1.23 Å and 1 B at 1.80 Å", "B2": "3 H at 1.24 Å and 1 B at 1.80 Å", "H1": "1 B at 1.23 Å and 2 Ba at 2.86 Å", "H2": "1 B at 1.24 Å and 2 Ba at 2.77 Å"}, "shortest_distances_of_other_pairs_Å": {"Ba–B": 2.93}, "lowest_mixture_of_other_formulas": [{"formula": "Ba(BH4)2", "space_group": "Pbcn", "share_of_atoms": 0.611, "formation_energy_eV_per_atom": -0.47, "structure_is_from": "the Materials Project"}, {"formula": "BaH(BH4)", "space_group": "Pmmn", "share_of_atoms": 0.311, "formation_energy_eV_per_atom": -0.534, "structure_is_from": "our own calculations"}, {"formula": "BaB6", "space_group": "Pm-3m", "share_of_atoms": 0.078, "formation_energy_eV_per_atom": -0.515, "structure_is_from": "the Materials Project"}], "energy_above_that_mixture_meV_per_atom": 40}, "notes_on_the_results": {"notes": ["Through its 12 H, Ba shares edges with 6 Ba and 6 B. Through its 3 H, each B shares edges with 3 Ba.", "The strongest bonds, judged by their lengths, form layers, and the shortest contact between those is H–H at 2.55 Å. Between atoms other than H it is Ba–B at 3.85 Å.", "The relaxed crystal is itself among the listed phases, one from Alexandria.", "No moments survive from a start with parallel spins.", "The band gap is indirect, from the zone-boundary point k = (0, 0, 1.5) to a point near k = (0.31, 0.36, 0.56). The least direct gap lies at a point near k = (0.24, 0.4, 0.78). Here k is in the reciprocal axes of the conventional cell."]}, "run_times": {"relaxation_and_ground_state": ["The learned potential PET-MAD, first guess at the structure, which DFT may not use (9 atoms): 15 s on 4 vCPUs (AMD EPYC).", "r²SCAN+rVV10 single point (9 atoms, 108 k-points, spin-polarised): 6 s on 4 vCPUs (Intel Xeon).", "r²SCAN+rVV10 relaxation (9 atoms, 108 k-points, 9 steps): 15 s on 4 vCPUs (Intel Xeon).", "r²SCAN+rVV10 relaxation (9 atoms, 432 k-points, 2 steps): 3 s on 16 vCPUs (AMD EPYC).", "r²SCAN+rVV10 single point with band energies, 3 runs (9 atoms, 108 k-points): from 7 s (bands at 19 k-points) to 10 s (bands at 45 k-points) on 4 vCPUs (Intel Xeon), summing to 27 s.", "Together these used 5.0 vCPU-minutes."]}}